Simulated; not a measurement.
{"formula": "RbNaZn2P2", "space_group": "P-3m1", "property": "point defect", "of": {"defect": "Na on Rb's site"}, "method": {"name": "HSE06 supercell at one k-point, with the atoms held where r²SCAN left them after a search in PBEsol, and corrected for its size", "program": "VASP 6.6.1, with our DFT code for the band gap and the permittivities, and pydefect 0.10.1 for the correction"}, "notes": ["Charges from +2 to −2 were calculated, in a supercell of 54 atoms whose images lie 11.9 Å apart. There, at one mean-value k-point, away from Γ, VASP relaxed 19 defect structures with PBEsol, and then, with r²SCAN, the best at each charge that the defect held. A relaxation stops, often at its first step in the second functional, once it is predicted to gain under 4 meV more in the first or 8 meV in the second, and that gain is counted. One that runs out of steps may have up to 50 meV left. The size correction (after Kumagai and Oba) uses a static permittivity of 8.8 to 13.1 by axis.", "VASP then ran HSE06 on one of the defect's structures and on the perfect cell, with the atoms held. Those are the states that were stable in r²SCAN or might become so, and the hybrid hasn't tested any other charge. The valence-band top is the perfect cell's highest level, moved by r²SCAN's step from its k-point to the true top, and the gap of 1.6 eV is HSE06's by our DFT code.", "An electron that might trap itself beside it wasn't sought. Only the nearest neighbours are listed, so longer bonds may be left out.", "The remaining notes are on the crystal's structure and ground state.", "The gap in r²SCAN is typically 20 to 30% too narrow, by our tests."], "values": {"host_band_gap_eV": 1.61, "stable_charges": [0], "transition_levels": []}, "structure": {"cell": {"a": 4.046, "c": 9.678}, "sites": [["Rb", "1a", 0, 0, 0], ["Na", "1b", 0, 0, 0.5], ["Zn", "2d", "1/3", "2/3", 0.2854], ["P", "2d", "1/3", "2/3", 0.7206]], "relaxed_in": "r²SCAN", "starting_structure": "a calculated one from the Open Quantum Materials Database"}, "ground_state": {"method": "r²SCAN", "program": "our DFT code", "energy_above_hull_meV_per_atom": 0, "magnetic_order": "none"}, "notes_on_the_results": {"notes": ["The defect is neutral at every Fermi level, with no level found in the gap. No positive state was found to be stable in the gap. No negative state was found to be stable in the gap.", "Counting from the valence-band top, the study from r²SCAN's energies, in the same gap, has no level in the gap.", "At a charge of 0, it has 3 P at 3.08 Å, 3 Zn at 3.16 Å and 6 Rb at 4.07 to 4.10 Å, where Rb had 6 P at 3.57 Å, 6 Zn at 3.62 Å and 6 Rb at 4.05 Å (of which 3 Zn are now 4.08 to 4.11 Å away and 3 P are now 4.06 to 4.12 Å away), and lies 0.7 Å off the site."], "on_the_method": {"known_error": "This sort of defect wasn't checked systematically, but donors' levels deeper than 0.1 eV were 0.3 eV from measured ones on average, and anion vacancies' 0.5 eV."}}, "run_times": {"this_property": ["Our DFT code, r²SCAN single point (6 atoms, 72 k-points): 6 s on 4 vCPUs (Intel Xeon).", "Our DFT code, HSE06 single point with band energies (6 atoms, 144 k-points, bands at 4 k-points): 75 s on 16 vCPUs (Intel Xeon).", "Our DFT code, r²SCAN single point with band energies (6 atoms, 144 k-points, bands at 4 k-points): 6 s on 4 vCPUs (Intel Xeon).", "Our DFT code, r²SCAN DFPT Γ-point phonons, permittivity and Born charges with their ground state (6 atoms, 243 k-points, 576-point k-mesh for the density and further k-points of its own for the field's response): 56 s on 16 vCPUs (Intel Xeon).", "pydefect, finite-size charge corrections, 21 runs: 1 to 4 s each on 4 vCPUs, summing to 52 s.", "Its runs, timed or not, include those on the perfect crystal, and the semilocal search for the defect's structures."]}}